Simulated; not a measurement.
{"formula": "Pb2ZrTiO6", "space_group": "I4mm", "property": "point defect", "of": {"defect": "O vacancy", "site": ["O", "2a", 0, 0, 0.4527]}, "method": {"name": "DD-RSH-CAM supercell at one k-point, with the atoms relaxed from where r²SCAN left them after a search in PBEsol, and corrected for its size, with r²SCAN's changes of energy in a larger supercell of 130 atoms", "program": "Our DFT code for the hybrid's energies, with VASP 6.6.1 for the search and the defect's orbitals, our DFT code for the band gap and the permittivities, and pydefect 0.10.1 for the correction", "known_error": "Seven anion vacancies' levels were 0.2 eV from measured ones on average; those tests had no larger supercell and no relaxation in the hybrid. Those checks against measurement, and any on this hybrid's levels in the notes, took its energies from VASP, and weren't repeated with our DFT code's, which are used here."}, "notes": ["An element's sites are numbered in the order in which the structure lists them.", "The remaining notes are on the crystal's structure and ground state.", "The gap in r²SCAN is typically 20 to 30% too narrow, by our tests."], "caution": "Some of these results are doubtful; see the notes after them.", "structure": {"cell": {"a": 5.679, "c": 8.428}, "sites": [["Pb", "4b", 0, 0.5, 0], ["Zr", "2a", 0, 0, 0.2235], ["Ti", "2a", 0, 0, 0.7208], ["O", "2a", 0, 0, 0.4527], ["O", "2a", 0, 0, 0.9351], ["O", "8c", 0.2427, 0.2427, 0.6829]], "relaxed_in": "r²SCAN", "starting_structure": "an ordered model of a disordered alloy, made by putting other elements into a structure from the Materials Project or the Crystallography Open Database and relaxing it with the learned potential PET-OMat"}, "values": {"host_band_gap_eV": 3.85, "stable_charges": [2, 0], "further_charges_may_be_stable": true, "transition_levels": [{"charges": "+2/0", "above_valence_band_eV": 3.18, "below_conduction_band_eV": 0.67}]}, "ground_state": {"method": "r²SCAN", "program": "our DFT code", "energy_above_hull_meV_per_atom": 31, "magnetic_order": "none"}, "notes_on_the_results": {"notes": ["Charges from +2 to 0 were calculated, in a supercell of 60 atoms whose images lie 9.9 Å apart. There, at one mean-value k-point, away from Γ, VASP relaxed 19 defect structures with PBEsol, and then, with r²SCAN, the best at each charge that the defect held. A relaxation stops, often at its first step in the second functional, once it is predicted to gain under 4 meV more in the first or 8 meV in the second, and that gain is counted. One that runs out of steps may have up to 50 meV left. The size correction (after Kumagai and Oba) uses a static permittivity taken as 25 to over 200 by axis. In our DFT code's perturbation theory with r²SCAN a polar vibration is too near zero in frequency to fix the permittivity, and that vibration is taken as real and very soft. Each of three sites of O had its own search through the charges. The numbers here are for the site O1, on which the defect costs least in r²SCAN, to within 0.1 eV, in mid-gap.", "VASP then relaxed the perfect cell and four of the defect's structures in DD-RSH-CAM, on the same lattice. The perfect cell's atoms moved by up to 0.05 Å, which gained 0.22 eV, and the defect's structures were given the same moves beforehand. The valence-band top is the perfect cell's highest level, moved by r²SCAN's step from its k-point to the true top. The gap of 3.85 eV is DD-RSH-CAM's by our DFT code on r²SCAN's structure, plus the 0.05 eV by which relaxing widened it at the cell's k-point. These values leave out spin–orbit coupling, which narrows the ground state's gap by 0.06 eV. DD-RSH-CAM's share of exact exchange falls from 100% at short range to 17% at long range, which is the inverse of the crystal's electronic permittivity, and is half way between at 0.3 Å. Where a band edge is made of d levels whose shell isn't full, DD-RSH-CAM's gap can be far too wide: by 1 to 3 eV in the monoxides from MnO to NiO (Liu et al., 2020, J. Phys.: Condens. Matter 32, 015502). In our tests it is 0.7 eV too wide in TiO₂, whose shell is empty, and in LiCoO₂, whose cobalt has no moment, it is 6.5 eV where HSE06 gives 4.2. Our DFT code then relaxed each of VASP's DD-RSH-CAM supercells further, with its own PAW files, starting from VASP's spins, and sought no other spin. The hybrid's structures, energies and forces, the potentials for its size corrections and the perfect cell's moves, gain and levels are all our DFT code's. VASP's runs give only the shapes and heights of the defect's orbitals, which decide whether a state counts, and the atoms' shares of the spin.", "With r²SCAN, VASP also relaxed the states that are stable or nearly so in a larger supercell, of 130 atoms whose images lie 12.7 Å apart, and corrected them likewise. That changed their energies by +0.01 eV at +2, +0.01 eV at +1 and +0.07 eV at 0. DD-RSH-CAM wasn't run in that cell, and its energies at those charges are given the same changes.", "As the Fermi level rises through the gap, the defect's charge goes from +2 to 0. (+2/0) lies 3.18 eV above the valence-band top and 0.67 eV below the conduction-band bottom. It takes more than one electron at once (negative U), and there the charge +1 lies 0.12 eV higher. No negative state was found to be stable in the gap.", "Counting from the valence-band top, the study from r²SCAN's energies, in HSE06's gap of 3.4 eV, has (+2/0) at 2.86 eV. That puts (+2/0) 0.54 eV below HSE06's conduction-band bottom.", "At a charge of +2, its nearest Zr (at first 1.89 Å away) moves about 0.55 Å outwards, and its nearest Ti (at first 2.29 Å away) moves about 0.15 Å outwards. At a charge of 0, its nearest Zr (at first 1.89 Å away) moves about 0.45 Å outwards, and its nearest Ti (at first 2.29 Å away) moves about 0.15 Å outwards.", "The following capture's numbers are only for information, and aren't settled, since one of its two states isn't counted as stable. At a charge of 0 the defect can capture a hole from the valence-band top, which frees 3.06 eV. The atoms then move, and give 0.95 eV to phonons, so the emission peaks at 2.11 eV. Of that relaxation, 0.36 eV is the correction for the cell's size, mostly for the ions' polarisation beyond it. The motion and its forces are only those within the cell. By the forces that set off that motion, the phonons' mean energy is 38 meV, and so the Huang–Rhys factor is 25. That makes the band 0.45 eV wide at half its height in the cold, and 0.57 eV at 300 K. The two states' parabolas cross 1.2 eV up, which is the classical barrier to capture without light. Any error in DD-RSH-CAM's gap passes into these energies. This capture is at the level (+1/0), 3.06 eV above the valence-band top and 0.79 eV below the conduction-band bottom. That isn't among the levels above, since the state at a charge of +1 misses being stable by 0.12 eV where it comes nearest. In that state, with one unpaired electron and 95% of the atoms' spin on one Ti, its nearest Zr (at first 1.89 Å away) moves about 0.6 Å outwards, and its nearest Ti (at first 2.29 Å away) moves about 0.2 Å outwards. Stiff modes rule the phonons' mean energy, and far softer ones may rule the atoms' motion, so that Huang–Rhys factor can't be trusted. This hybrid's light wasn't checked against measurement.", "No run was made at a negative charge, since the search stops where PBEsol shows no level of the defect's own for more electrons, so such a state isn't ruled out.", "The levels on the other sites are only for information, and are from r²SCAN's energies in the first supercell, counted from HSE06's valence-band top. On O2 it costs 0.07 eV more in mid-gap, and has (+2/0) at 2.81 eV. On O3 it costs 0.58 eV more in mid-gap, and has (+2/0) at 2.60 eV.", "The remaining notes are on the crystal's structure and ground state.", "Another structure of this formula, one from the Materials Project in space group P4mm, lies 10 meV per atom below the crystal."]}, "run_times": {"this_property": ["Our DFT code, r²SCAN DFPT permittivity and Born charges with their ground state (10 atoms, 75 k-points, 75-point k-mesh for the density and further k-points of its own for the field's response): 12 s on 4 vCPUs (AMD EPYC).", "Our DFT code, RPA@r²SCAN dielectric matrix at one q-point with its ground state (10 atoms, 4 k-points, 1,220 empty bands, 150 eV screening cutoff): 13 s on 16 vCPUs (AMD EPYC).", "Our DFT code, DD-RSH-CAM single point (10 atoms, 75 k-points): 23 s on 16 vCPUs (AMD EPYC).", "Our DFT code, DD-RSH-CAM's screened stand-in single point with band energies (10 atoms, 75 k-points, bands at 5 k-points): 46 s on 16 vCPUs (AMD EPYC).", "Our DFT code, HSE06 single point with band energies (10 atoms, 75 k-points, bands at 5 k-points): 39 s on 16 vCPUs (AMD EPYC).", "Our DFT code, r²SCAN single point with band energies (10 atoms, 5×5×5 k-mesh, bands at 4 k-points): 8 s on 4 vCPUs (AMD EPYC).", "Our DFT code, r²SCAN DFPT Γ-point phonons, permittivity and Born charges with their ground state (10 atoms, 75 k-points, 75-point k-mesh for the density and further k-points of its own for the field's response): 17 s on 16 vCPUs (AMD EPYC).", "Our DFT code, r²SCAN DFPT Γ-point phonons with their ground state (10 atoms, 7×7×7 k-mesh): 32 s on 16 vCPUs (AMD EPYC).", "pydefect, finite-size charge corrections, 38 runs: 2 to 7 s each on 4 vCPUs (AMD EPYC), summing to 2.0 min.", "Our DFT code, DD-RSH-CAM single point of a supercell, 2 runs (1 k-point): 2.7 min (60 atoms) and 4.2 min (59 atoms, spin-polarised) on 4 vCPUs (Intel Xeon).", "Our DFT code, DD-RSH-CAM further relaxation of a supercell's atoms, 5 runs (1 k-point): from 8.2 min (60 atoms, 4 steps) to 62 min (59 atoms, spin-polarised, 4 steps) on 4 vCPUs (Intel Xeon), summing to 2.9 h.", "Its runs, timed or not, include those on the perfect crystal, and the semilocal search for the defect's structures."]}}